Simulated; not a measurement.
{"formula": "TlSbF6", "space_group": "R-3m", "property": "refractive index and optical absorption", "method": {"name": "r²SCAN by independent particles, moved to HSE06's gap, without excitons, local fields, phonons or spin–orbit coupling", "program": "dft", "known_error": "In our tests on 54 crystals with direct gaps over 1.2 eV, it missed the refractive index measured below the gap by 3% on average, while Abbe numbers were about a quarter too high, and absorption near the edge was often only half the measured."}, "notes": ["The onsets rest on HSE06's gap, which is too narrow in such halides, and leave out excitons, which lower a real edge and so take back part of that error. In our tests on five, that gap lay from 1.5 eV under the measured edge of absorption to 0.3 above it.", "In our tests on five halides of Tl or Pb, HSE06's gap with the coupling was 0.4 to 1.0 eV narrower than the measured one.", "Coordinates of k are in the reciprocal axes of the conventional cell.", "The remaining notes are on the crystal's structure and ground state.", "A real form can lie above another if it is made at high pressure or temperature. DFT can also misrank two forms, as r²SCAN puts rutile above anatase, and hcp Co above bcc.", "Without spin–orbit coupling, the gap in r²SCAN of a halide of Tl or Pb is typically about 10% too narrow."], "caution": "The crystal's structure or ground state is in some doubt; see the notes after the results.", "structure": {"cell": {"a": 7.754, "c": 7.717}, "sites": [["Tl", "3a", 0, 0, 0], ["Sb", "3b", 0, 0, 0.5], ["F", "18h", 0.114, 0.886, 0.6451]], "relaxed_in": "r²SCAN", "starting_structure": "a calculated one from the Materials Project"}, "values": {"refractive_index_at_long_wavelengths": 1.57, "electronic_permittivity": 2.48, "refractive_index_at_589_nm": 1.59, "refractive_index_at_589_nm_by_polarisation": {"across c": 1.59, "along c": 1.6}, "birefringence_at_long_wavelengths": 0.015, "birefringence_at_589_nm": 0.016, "abbe_number": 43, "onset_of_direct_absorption_at_1_per_μm_eV": 5.87, "onset_above_band_gap_eV": 0.24, "onset_of_direct_absorption_at_10_per_μm_eV": 5.9, "direct_absorption_at_589_nm_per_μm": 0, "efficiency_of_an_ideal_solar_cell_0.5_μm_thick_by_direct_absorption_percent": 0.0}, "ground_state": {"method": "r²SCAN", "program": "dft", "energy_above_hull_meV_per_atom": 6, "magnetic_order": "none"}, "notes_on_the_results": {"notes": ["Every transition is moved up by 0.73 eV, which makes the least direct gap 5.87 eV, as in HSE06. The band gap in HSE06 is 5.64 eV, and without phonons nothing is absorbed between the two.", "The transition across r²SCAN's least direct gap, at the zone-boundary point k = (0.5, 0, 0.5), is allowed: its Kane energy 2|p|²/m is 2.70 eV, as a mean over polarisations (2.6 across c and 2.9 along c).", "Up to 13 eV, the mean ε₂, smoothed, has peaks of 2.5 at 6.2 eV, 4.5 at 8.4 eV and 3.4 at 10.9 eV.", "Spin–orbit coupling, which is left out, narrows the band gap by 0.06 eV, but hardly changes the least direct one.", "The remaining notes are on the crystal's structure and ground state.", "The crystal lies 6 meV per atom above another structure of this formula, one built by analogy with a form of TlAsF₆, in space group R-3."]}, "run_times": {"this_property": ["HSE06 single point with band energies (8 atoms, 54 k-points, bands at 4 k-points): 10 s on 16 vCPUs (AMD EPYC).", "r²SCAN single point with independent-particle optics, 2 runs (8 atoms, 128 k-points): 7 s (1 k-point for the optics, 18 empty bands) and 2.7 min (28 empty bands) on 4 vCPUs (AMD EPYC).", "Together these used 14 vCPU-minutes."]}}